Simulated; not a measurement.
{"formula": "Gd(C2O4)Cl·3H2O", "space_group": "P2_1/c", "property": "band gap and magnetic moments under pressure", "method": {"name": "r²SCAN+rVV10, from cells of slightly less and more volume with the shape and atoms relaxed, at 0 K", "program": "dft", "known_error": "In our tests of r²SCAN on nine mostly stiff crystals without moments, the gap's dE/d ln V was on average 1.0 eV from the measured one and its dE/dP 7 meV per GPa, though a soft crystal's error per GPa can be many times that, and those tests say nothing of a magnet's slopes."}, "notes": ["Its molecules, chains or layers are only weakly bound to one another, so the modulus, and any slope per GPa, is rough.", "The remaining notes are on the crystal's structure and ground state.", "The gap in r²SCAN+rVV10 is typically 20 to 30% too narrow, by our tests.", "r²SCAN+rVV10 can choose the wrong magnetic order, or give one to a crystal that really has none."], "caution": "Some of these results are doubtful; see the notes after them.", "values": {"gap_slope_with_pressure_meV_per_GPa": -20.0, "gap_slope_with_log_volume_eV": 0.66, "least_direct_gap_slope_with_log_volume_eV": 0.56, "log_moment_slope_with_log_volume": 0.0, "hydrostatic_bulk_modulus_GPa": 33.2}, "structure": {"cell": {"a": 5.807, "b": 15.25, "c": 8.805, "beta": 114.96}, "sites": [["Gd", "4e", 0.193, 0.1072, 0.1726], ["H", "4e", 0.0412, 0.6139, 0.7016], ["H", "4e", 0.1141, 0.6307, 0.1141], ["H", "4e", 0.1607, 0.1646, 0.5013], ["H", "4e", 0.1882, 0.179, 0.8398], ["H", "4e", 0.2354, 0.7343, 0.3542], ["H", "4e", 0.2477, 0.7248, 0.5319], ["C", "4e", 0.3907, 0.5314, 0.4514], ["C", "4e", 0.4081, 0.5391, 0.964], ["O", "4e", 0.0595, 0.1332, 0.3976], ["O", "4e", 0.0799, 0.152, 0.8863], ["O", "4e", 0.1315, 0.721, 0.4134], ["O", "4e", 0.1973, 0.5256, 0.4811], ["O", "4e", 0.2416, 0.5306, 0.8159], ["O", "4e", 0.4195, 0.5825, 0.3506], ["O", "4e", 0.4381, 0.6039, 0.0567], ["Cl", "4e", 0.4386, 0.2267, 0.7244]], "relaxed_in": "r²SCAN+rVV10", "starting_structure": "a calculated one from the Materials Project"}, "ground_state": {"method": "r²SCAN+rVV10", "program": "dft", "energy_above_hull_meV_per_atom": 17, "band_gap_eV": 3.74, "magnetic_order": "ferromagnetic", "kind_of_order_is_decided_in_this_method": false}, "notes_on_the_results": {"notes": ["With 2% less and more volume (steps of 0.02 in ln V), and the shape and atoms relaxed, in the same magnetic order, the pressure changes by +0.71 and −0.62 GPa, which is a bulk modulus of 33.2 GPa. Each 1% of volume changes a by 0.14%, b by 0.72% and c by 0.21%, and the angles too.", "The r²SCAN+rVV10 gap changes by −14 meV when squeezed and by +12 meV when stretched, so dE/d ln V is 0.66 eV and dE/dP is −20.0 meV per GPa.", "The least direct gap changes by −15 meV when squeezed and by +8 meV when stretched, so its dE/d ln V is 0.56 eV and its dE/dP is −16.8 meV per GPa. The two sides differ, so that slope is rough.", "The integral of the spin density's size, which is 0.42 μB per atom, changes by 0.00% when squeezed and by 0.00% when stretched, so d ln m/d ln V is 0.00. The net moment doesn't change.", "A slope of under 1 eV in the volume is within the method's error, so even its sign is unsure.", "The remaining notes are on the crystal's structure and ground state.", "The magnetic order is undecided, since the lowest states are too close to rank with confidence."]}, "run_times": {"this_property": ["r²SCAN+rVV10 relaxation in a fixed cell, 7 runs (68 atoms, 60 k-points, spin-polarised): from 47 s (1 step) to 3.8 min (7 steps) on 16 vCPUs, summing to 15 min.", "r²SCAN+rVV10 single point with band energies, 3 runs (68 atoms, 60 k-points, spin-polarised): from 62 s to 2.8 min (both of those: bands at 47 k-points) on 16 vCPUs, summing to 5.0 min.", "Together these used 5.3 vCPU-hours."]}}